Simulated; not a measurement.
{"formula": "C4H10CuN12", "space_group": "P2_1/c", "property": "effective masses", "method": {"name": "r²SCAN+rVV10 without spin–orbit coupling or phonons, as the bare bands' conductivity masses, averaged over each edge's carriers at 300 K", "program": "The DFT code and BoltzTraP2 26.3.1"}, "notes": ["A carrier's mass is the harmonic mean over directions.", "The distance to the next band is the least at one k-point, among the states within 0.1 eV of the edge.", "A density-of-states mass is that of one band with both spins which would hold as many carriers.", "The moments are held in their order, which a real crystal may have lost at 300 K. Another order, even of nearly the same energy, can halve or double a heavy mass.", "Values are capped at 50 mₑ. A heavier mass is only rough, and the interpolation's noise can make it far too light.", "Coordinates of k are in the reciprocal axes of the conventional cell.", "The remaining notes are on the crystal's structure and ground state.", "Without a U, the gap in r²SCAN+rVV10 of a compound with moments on an open d shell can be several times too narrow.", "r²SCAN+rVV10 can choose the wrong magnetic order, or give one to a crystal that really has none."], "caution": "Some of these results are doubtful; see the notes after them.", "structure": {"cell": {"a": 6.148, "b": 9.767, "c": 7.637, "beta": 91.58}, "sites": [["Cu", "2a", 0, 0, 0], ["C", "4e", 0.0375, 0.2466, 0.6582], ["C", "4e", 0.252, 0.6103, 0.9762], ["N", "4e", 0.1565, 0.1514, 0.7404], ["N", "4e", 0.1491, 0.1371, 0.1405], ["N", "4e", 0.1773, 0.7376, 0.8953], ["N", "4e", 0.2465, 0.6402, 0.4861], ["N", "4e", 0.3508, 0.2138, 0.772], ["N", "4e", 0.3474, 0.1614, 0.2132], ["H", "4e", 0.1946, 0.5993, 0.1098], ["H", "4e", 0.1894, 0.5257, 0.8973], ["H", "4e", 0.3071, 0.6677, 0.6078], ["H", "4e", 0.3781, 0.6049, 0.4192], ["H", "4e", 0.4287, 0.6083, 0.9774]], "relaxed_in": "r²SCAN+rVV10", "starting_structure": "a measured one from the Crystallography Open Database"}, "values": {"electron_mass_mₑ": 17, "electron_masses_by_direction_mₑ": {"at 21° from [101]": 8.6, "along b": 17, "at 8° from [10−1]": "over 50"}, "electron_density_of_states_mass_mₑ": 11, "effective_density_of_conduction_states_at_300_K_per_cm3": 9.1e+20, "conduction_bottom_at": "near k = (0.21, 0, −0.48)", "distance_to_the_next_conduction_band_of_its_spin_eV": 0.0, "distance_to_the_conduction_bottom_of_the_other_spin_eV": 2.24, "hole_mass_mₑ": 6.7, "hole_masses_by_direction_mₑ": {"at 20° from the normal to the bc plane": 3.4, "along b": 9.8, "at 20° from c": 19}, "hole_density_of_states_mass_mₑ": 5.0, "effective_density_of_valence_states_at_300_K_per_cm3": 2.8e+20, "valence_top_at": "zone-boundary point k = (0.5, 0, 0)", "distance_to_the_next_valence_band_of_its_spin_eV": 0.0, "distance_to_the_valence_top_of_the_other_spin_eV": 0.32}, "ground_state": {"method": "r²SCAN+rVV10", "program": "dft", "energy_above_hull_meV_per_atom": 300, "magnetic_order": "ferromagnetic", "kind_of_order_is_decided_in_this_method": false}, "notes_on_the_results": {"notes": ["Electrons, whose edge lies at a point near k = (0.21, 0, −0.48): 8.59 mₑ at 21° from [101], 16.6 along b and 270 at 8° from [10−1], with a harmonic mean of 16.6. Their density-of-states mass, that of one band with both spins which would hold as many carriers as all their valleys do, is 11.0 mₑ. At the edge's own wavevector, the next band of its spin lies 0.09 eV higher. Among the states within 0.1 eV of the edge, that vertical distance falls to zero. The other spin's edge lies about 2.24 eV higher.", "HSE06 puts the valence top at zone-boundary point k = (0.5, 0.5, 0), so the holes' masses may differ from these.", "The gap of these bands, 1.58 eV, is well under HSE06's, 3.50, but HSE06 can overstate the gaps of such compounds, so either may be the nearer.", "The remaining notes are on the crystal's structure and ground state.", "The magnetic order is undecided, since the lowest states are too close to rank with confidence.", "The gap depends on the order: in r²SCAN+rVV10 and on the same k-points, another state, with opposed spins and no net moment, has a gap that is 0.12 eV wider."], "on_the_method": {"known_error": "We have no test on magnets or on crystals of molecules or on bands as narrow as its electrons' and holes', whose masses depend strongly on the functional, and whose real carriers often hop as small polarons."}}, "run_times": {"this_property": ["r²SCAN+rVV10 single point with band energies, 6 runs (54 atoms, 96 k-points, spin-polarised): from 53 s (bands at 42 k-points) to 1.8 min (bands at 320 k-points) on 16 vCPUs (Intel Xeon), summing to 7.6 min.", "BoltzTraP2, band interpolation and Boltzmann transport (54 atoms, 10 bands, 464 irreducible k-points): 6 s on 4 vCPUs (AMD EPYC).", "Together these used 2.0 vCPU-hours."]}}